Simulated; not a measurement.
{"formula": "AgAu2PS4", "space_group": "I222", "property": "infrared spectrum", "method": {"name": "r²SCAN+rVV10, from the harmonic vibrations at Γ and the Born charges, with the response to a field in r²SCAN", "program": "dft", "known_error": "In our tests of r²SCAN on 200 measured infrared and Raman lines of 41 crystals, half of the frequencies were within 1.6% and nine in ten within 7%, soft ones worst, but no intensity was compared with a measurement."}, "notes": ["By symmetry, the optical modes are 4A, seen in Raman spectra alone; and 6B1 + 5B2 + 6B3, seen in both Raman and infrared spectra.", "Only a few kinds of bond are examined in naming a mode's motion, so it may also stretch others.", "The lines are at their harmonic, transverse frequencies, and a negative one is imaginary. Stability away from Γ wasn't calculated. Intensities are areas, averaged over directions and for a mole of the formula as it's written. A relative one has the largest as 100, and is null where symmetry forbids the line. Brackets give the direction of the field that is absorbed. Only the main shares of the kinetic energy are given.", "The values leave out spin–orbit coupling.", "The remaining notes are on the crystal's structure and ground state.", "r²SCAN+rVV10 puts Cu's and Ag's filled d levels too high, so such a compound's gap is typically 0.6 to 1.1 eV too narrow, and can close.", "With spin–orbit coupling a gap in r²SCAN+rVV10 is usually too narrow, so it needn't be nearer the real one than the gap without."], "caution": "Some of these results are doubtful; see the notes after them.", "values": {"infrared_active_lines": 17, "strongest_line_cm-1": null, "as_calculated_for_the_unstable_structure": {"strongest_line_cm-1": 482, "its_intensity_km_per_mol": 518, "total_intensity_km_per_mol": 1401, "highest_polar_longitudinal_frequency_cm-1": 528, "lines": [{"frequency_cm-1": -56, "symmetry": "B3 (∥ a)", "relative_intensity": 0, "raman_active": true, "kinetic_energy": "Ag 71%"}, {"frequency_cm-1": 10, "symmetry": "B1 (∥ c)", "relative_intensity": 0, "raman_active": true, "kinetic_energy": "Ag 74%"}, {"frequency_cm-1": 52, "symmetry": "B3 (∥ a)", "relative_intensity": 0, "raman_active": true, "kinetic_energy": "Au 92%"}, {"frequency_cm-1": 64, "symmetry": "A", "relative_intensity": null, "raman_active": true, "kinetic_energy": "Au 100%"}, {"frequency_cm-1": 75, "symmetry": "B2 (∥ b)", "relative_intensity": 0, "raman_active": true, "kinetic_energy": "Au 39%, Ag 38%, S 19%"}, {"frequency_cm-1": 78, "symmetry": "B1 (∥ c)", "relative_intensity": 0, "raman_active": true, "kinetic_energy": "Au 80%"}, {"frequency_cm-1": 114, "symmetry": "B1 (∥ c)", "relative_intensity": 0, "raman_active": true, "kinetic_energy": "S 50%, Au 26%, P 21%"}, {"frequency_cm-1": 137, "symmetry": "B3 (∥ a)", "relative_intensity": 2, "raman_active": true, "kinetic_energy": "S 87%"}, {"frequency_cm-1": 163, "symmetry": "B1 (∥ c)", "relative_intensity": 0, "raman_active": true, "kinetic_energy": "S 84%"}, {"frequency_cm-1": 170, "symmetry": "B2 (∥ b)", "relative_intensity": 10, "raman_active": true, "kinetic_energy": "S 43%, Ag 41%, P 15%"}, {"frequency_cm-1": 219, "symmetry": "B3 (∥ a)", "relative_intensity": 0, "raman_active": true, "kinetic_energy": "S 53%, P 29%, Au 17%"}, {"frequency_cm-1": 225, "symmetry": "A", "relative_intensity": null, "raman_active": true, "kinetic_energy": "S 100%"}, {"frequency_cm-1": 256, "symmetry": "B2 (∥ b)", "relative_intensity": 24, "raman_active": true, "kinetic_energy": "S 79%, P 16%"}, {"frequency_cm-1": 302, "symmetry": "B2 (∥ b)", "relative_intensity": 0, "raman_active": true, "kinetic_energy": "S 99%"}, {"frequency_cm-1": 323, "symmetry": "B3 (∥ a)", "relative_intensity": 10, "raman_active": true, "kinetic_energy": "S 84%"}, {"frequency_cm-1": 335, "symmetry": "A", "relative_intensity": null, "raman_active": true, "kinetic_energy": "S 100%"}, {"frequency_cm-1": 341, "symmetry": "B1 (∥ c)", "relative_intensity": 1, "raman_active": true, "kinetic_energy": "S 87%"}, {"frequency_cm-1": 378, "symmetry": "A", "relative_intensity": null, "raman_active": true, "kinetic_energy": "S 100%"}, {"frequency_cm-1": 482, "symmetry": "B3 (∥ a)", "relative_intensity": 100, "raman_active": true, "kinetic_energy": "P 60%, S 40%", "motion": "stretches P–S"}, {"frequency_cm-1": 491, "symmetry": "B2 (∥ b)", "relative_intensity": 94, "raman_active": true, "kinetic_energy": "P 59%, S 40%", "motion": "stretches P–S"}, {"frequency_cm-1": 521, "symmetry": "B1 (∥ c)", "relative_intensity": 27, "raman_active": true, "kinetic_energy": "P 64%, S 36%", "motion": "stretches P–S"}]}}, "structure": {"cell": {"a": 6.026, "b": 6.352, "c": 8.967}, "sites": [["Ag", "2a", 0, 0, 0], ["Au", "4h", 0.5, 0.2561, 0], ["P", "2d", 0, 0.5, 0], ["S", "8k", 0.1847, 0.3118, 0.8558]], "relaxed_in": "r²SCAN+rVV10", "starting_structure": "a calculated one from the Alexandria database"}, "ground_state": {"method": "r²SCAN+rVV10", "program": "dft", "energy_above_hull_meV_per_atom": 40, "magnetic_order": "none"}, "notes_on_the_results": {"notes": ["The second strongest line, at 491 cm⁻¹, is 94% as strong as the strongest, so a small error could make them change places. No line or strength counts as a value, since the structure is unstable.", "The Born charges, as means over directions and each element's atoms, are 0.98 for Ag, 0.51 for Au, 2.69 for P and −1.17 for S. A line's dipole needn't follow from the mean Born charges, since their principal values run from 0.65 to 1.53 for Ag, from 1.49 to 3.29 for P and from −1.88 to −0.59 for S.", "An imaginary frequency means that in r²SCAN+rVV10 the crystal would distort along that vibration. Moving the atoms along the vibration at 56i cm⁻¹ would lower the space group to C2."]}, "run_times": {"this_property": ["r²SCAN+rVV10 finite-difference Γ-point phonons with their ground state (8 atoms, 108 k-points): 46 s on 16 vCPUs (AMD EPYC).", "r²SCAN DFPT permittivity and Born charges with their ground state (8 atoms, 108 k-points, further k-points of its own for the field's response): 33 s on 16 vCPUs (AMD EPYC).", "Together these used 21 vCPU-minutes."]}}